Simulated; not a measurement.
{"fragment": "Co(PF3)3", "formula": "CoP3F9", "face": "CoSi₂(111)", "about": "Part of a network of reactions for the thermal atomic layer deposition of CoSi2 on itself. The slab was cut from the crystal at rev-vdW-DF2's lattice (a = 5.349 Å), and is 10.7 Å thick, with its lowest 50% of atoms held and Si outermost. In rev-vdW-DF2 it had the lowest surface energy of 18 endings of 9 low-index faces that aren't polar, each in its smallest cell, at chemical potentials midway between those of the film's equilibria with its two neighbouring solids. In rev-vdW-DF2's tests of this slab with Cl, CO and an adatom, a finer k-mesh than the energies' moved an energy of adsorption by up to 0.02 eV (1.6%), a wider cell (where the site was the same) by 0.01 eV (1.2%), and more held layers by 0.09 eV (7.5%), where the percentages are of those energies' mean size.", "method": "Plane-wave PAW DFT. rev-vdW-DF2 made the structures and vibrations, from starts that learned potentials proposed, and r²SCAN+rVV10, optB88-vdW and RPBE are single points on those structures. optB88-vdW is close kin to rev-vdW-DF2, so their agreement shows little, and RPBE has no dispersion, so it binds large fragments too weakly. A star marks what is adsorbed. Each fragment is alone in its cell on a clean face, where a film that grows is crowded and rough. Energies are electronic, with no zero-point energy unless they say so. The slab is Co48Si96, with its lowest 72 atoms held, in a cell of 1.49 nm² by 27.5 Å, with a dipole correction. Its k-mesh is 2×2 shifted for structures and 3×3 shifted for energies, which are extrapolated from a Gaussian smearing of 0.2 eV. Each energy had a search for lower electronic states. rev-vdW-DF2's also tested for a magnet, and the other methods have spin only where it found one. Free molecules and solids were relaxed in rev-vdW-DF2 too, in cells and meshes of their own, and each method has one cutoff for them and the slab. Atoms count as bonded within 1.22 times the sum of their covalent radii plus 0.1 Å, and hollows of different stacking aren't told apart. Wavenumbers are with the slab held still, so by the reduced mass the stretch of a bond to one of its atoms is too low, by up to about half where that atom is much the lighter.", "search": "The learned potential PET-MAD relaxed 112 starts, which were made by docking it at random sites. It then tried 96 changes to the lowest. Another learned potential relaxed 144 more starts. DFT relaxed 4 of the proposed structures.", "known_errors": ["Against 9 binding energies of H, O and small molecules on Ru, Rh and Ir, derived from measurements, the mean absolute error was 0.33 eV (29% of the mean size) in rev-vdW-DF2, 0.49 (43%) in r²SCAN+rVV10, 0.33 (29%) in optB88-vdW and 0.29 (25%) in RPBE. In rev-vdW-DF2, all of them were too strong. RPBE's error is mostly that of NH₃ and two alkanes, which it binds too weakly or not at all. In rev-vdW-DF2, 7 differences between them of over 0.2 eV (0.61 on average) were 25% off, and 100% had the right sign. So rev-vdW-DF2 missed our pass mark (0.2 eV and 25%, with differences under 50% off and 85% right in sign). Trends between faces are barely tested. No measured case had a halogen, a precursor or a large ligand, or was on Mo or a compound.", "In all 26 whole reactions that were checked against tabulated enthalpies (of metal halides, carbonyls and RuO₄), all four methods put the way from the gaseous precursor to the film too far uphill, by a mean 1.6 to 1.9 eV a molecule (47% to 57% of the mean size). Their spread doesn't show this error, and how it's shared among the steps is unknown.", "A random 75 early fragments were searched again, about three times as hard and from another seed. In rev-vdW-DF2 that found a state over 0.1 eV lower (3% of a mean formation energy) in 6 of them, by at most 0.8 eV. The larger ones among them had had about 50 to 65 starts on PET-MAD, where later ones have 112."], "first_starts_that_became_something_else_on_PET-MAD": {"Co(PF2)(PF3)2* + F*": 27, "Co(PF2)2(PF3)* + 2 F*": 23, "Co(PF2)(PF)(PF3)* + 3 F*": 10, "Co(PF3)2* + PF3*": 8, "others": 9}, "formation_energy_eV": {"reaction": "Co(solid) + 9 HF(g) + 3 PH3(g) → Co(PF3)3* + 9 H2(g)", "rev-vdW-DF2": -6.87, "r²SCAN+rVV10": -7.38, "optB88-vdW": -7.38, "RPBE": -4.08, "range": "3.30 eV, 51% of their mean size (0.51 eV without RPBE)", "signs": "agree"}, "in_rev-vdW-DF2": {"bonded": "Co to 1 Co and 3 Si", "bonds_to_the_slab_Å": {"Co1–Co(s)": [2.6], "Co1–Si(s)": [2.65, 2.65, 2.65]}, "own_bonds_Å": {"Co1–P3": 2.1, "F2–P3": 1.58, "P3–F4": 1.58, "P3–F5": 1.58, "Co1–P7": 2.1, "F6–P7": 1.58, "P7–F8": 1.58, "P7–F9": 1.58, "Co1–P11": 2.1, "F10–P11": 1.58, "P11–F12": 1.58, "P11–F13": 1.58}, "bader_charge_e": -0.27, "bader_charges_e": {"Co1": -0.05, "F2": -0.8, "P3": 2.33, "F4": -0.79, "F5": -0.81, "F6": -0.81, "P7": 2.33, "F8": -0.79, "F9": -0.8, "F10": -0.79, "P11": 2.32, "F12": -0.81, "F13": -0.8}, "work_function_eV": {"clean": 5.15, "with_it": 5.4}, "d_band_centre_of_the_bonded_atoms_when_clean_eV": -1.25, "largest_move_of_a_slab_atom_Å": 0.17, "wavenumbers_cm-1": "21 30 30 43 44 48 87 87 89 89 91 133 173 188 188 210 210 210 298 298 320 337 337 356 375 377 377 485 485 497 782 782 792 792 799 812 822 822 856", "poses_and_their_eV_above_it_on_the_structures_mesh": [["Co to 1 Co and 3 Si", 0.0], ["Co to 3 Si", 0.08]], "structure_Å": "Co1 0.00 0.00 1.79; F2 0.57 2.85 3.15; P3 -0.51 1.72 2.88; F4 -0.85 1.44 4.40; F5 -1.75 2.66 2.61; F6 -1.42 -2.85 2.61; P7 -1.24 -1.30 2.88; F8 -0.82 -1.46 4.40; F9 -2.75 -0.93 3.14; F10 1.68 0.02 4.40; P11 1.74 -0.42 2.88; F12 3.18 0.19 2.61; F13 2.18 -1.92 3.15; Co(s) 0.00 0.00 -0.81; Si(s) -2.07 0.00 0.12; Si(s) 1.03 -1.79 0.12; Si(s) 1.03 1.78 0.12"}, "run_times": ["a search for a fragment's poses with the learned potential PET-MAD (157 atoms): 2,012 s on 16 vCPUs (AMD EPYC).", "relaxations with a learned potential, and not DFT (157 atoms): 18 s on one shared H100.", "rev-vdW-DF2 relaxation of a slab, 5 runs (144 to 157 atoms): 66 to 851 s each on 16 vCPUs (AMD EPYC).", "rev-vdW-DF2 single point on a slab, with a search for lower electronic states, 4 runs (144 to 157 atoms): 46 to 1,234 s each on 16 vCPUs (AMD EPYC, Intel Xeon).", "r²SCAN+rVV10 single point on a slab, with a search for lower electronic states, 2 runs (144 to 157 atoms): 345 to 594 s each on 16 vCPUs (AMD EPYC, Intel Xeon).", "optB88-vdW single point on a slab, with a search for lower electronic states, 2 runs (144 to 157 atoms): 88 to 118 s each on 16 vCPUs (AMD EPYC).", "RPBE single point on a slab, with a search for lower electronic states, 2 runs (144 to 157 atoms): 89 to 107 s each on 16 vCPUs (AMD EPYC).", "rev-vdW-DF2 force constants of an adsorbate by finite differences in the DFT code, 3 runs (157 atoms): 742 to 1,691 s each on 16 vCPUs (AMD EPYC, Intel Xeon)."]}